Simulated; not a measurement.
{"formula": "Cu2O(SO4)", "space_group": "C2/m", "property": "an error bar on a formation energy", "method": {"name": "BEEF-vdW's ensemble, starting from the crystal as relaxed in r²SCAN", "program": "VASP 6.6.1", "settings": {"compare": "elements"}, "run_in": "BEEF-vdW", "as_run": ["Energies in BEEF-vdW, by VASP. Each spread is one standard deviation over its ensemble of functionals, with the structures and densities held.", "The crystal was relaxed again in BEEF-vdW, from its ground state's magnetic order, and its volume grew by 7.6%."], "by_quantity": ["formation energy: BEEF-vdW, with its ensemble's spread"], "in_general": "The crystal, its elements and competing phases are relaxed in BEEF-vdW, which has an ensemble of variants (Wellendorff et al., 2012). All variants are GGAs with the same dispersion, so their spread misses shared errors. Of our 124 nonmagnetic compounds, 65% had a measured enthalpy within one spread. BEEF-vdW's formation enthalpies averaged 0.18 eV per atom too shallow for insulators, 0.12 for carbides, nitrides and borides, and about right for intermetallics. VASP gives the energies, their parts, forces and stresses, and ASE makes the ensemble's members from the parts. Our own scripts step the structures to their minima, take differences between phases, and work out the members' spread and shares."}, "notes": ["Energies in BEEF-vdW, by VASP. Each spread is one standard deviation over its ensemble of functionals, with the structures and densities held.", "It wasn't set against any competing phase.", "All the ensemble's functionals are GGAs, so its spread leaves out what a U or exact exchange would do to d or f electrons with moments. Our 124 test compounds had no moments."], "values": {"formation_energy_in_BEEF-vdW_in_eV_per_atom": -0.888, "spread_of_the_formation_energy_over_BEEF-vdW's_ensemble_in_eV_per_atom": 0.137}, "structure": {"cell": {"a": 9.352, "b": 6.302, "c": 7.67, "beta": 122.55}, "sites": [["Cu", "4e", 0.25, 0.25, 0], ["Cu", "4i", 0.0723, 0, 0.2183], ["S", "4i", 0.4014, 0, 0.6842], ["O", "4i", 0.1505, 0, 0.0214], ["O", "4i", 0.2975, 0, 0.4571], ["O", "4i", 0.3012, 0, 0.7782], ["O", "8j", 0.0137, 0.3076, 0.7494]], "relaxed_in": "r²SCAN", "starting_structure": "a measured one from the Crystallography Open Database"}, "notes_on_the_results": {"notes": ["The crystal was relaxed again in BEEF-vdW, from its ground state's magnetic order, and its volume grew by 7.6%.", "Formation energy: −0.888 eV per atom, with a spread of 0.137, from fcc Cu (space group Fm-3m), orthorhombic S₈ (space group Fddd) and O₂ molecules."], "on_the_method": {"uncertainty_of_the_calculation": {"formation energy": "0.14 eV per atom"}}}, "run_times": {"this_calculation": ["VASP, BEEF-vdW single point, 3 runs (32 atoms, spin-polarised): from 2.7 min (18 k-points, light settings) to 13 min (64 k-points) on 32 vCPUs (AMD EPYC), summing to 22 min.", "The learned potential PET-OMat, finite-difference Hessian to precondition DFT's relaxation (32 atoms): 10 s on 4 vCPUs (Intel Xeon).", "VASP, BEEF-vdW relaxation (32 atoms, 24 k-points, spin-polarised, 8 steps): 32 min on 32 vCPUs (AMD EPYC).", "VASP, BEEF-vdW single point with its error ensemble, 2 runs (32 atoms): 2.8 min (32 k-points) and 7.0 min (60 k-points, spin-polarised) on 32 vCPUs (AMD EPYC).", "VASP, BEEF-vdW single point with its error ensemble, 2 runs: 12 s (1 atom, 20×20×20 k-mesh) and 4.4 min (2 atoms, 1 k-point, spin-polarised) on 16 vCPUs (AMD EPYC).", "Together these used 35 vCPU-hours."]}}